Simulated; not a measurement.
{"series": "A free film of rutile (P4₂/mnm) TiO2 with (110) faces, at its crystal's own lattice, bare", "what_changes": "the thickness", "about": "These values are gathered from the members' own records, and the series may have further members that aren't given here. A pair of members is compared in the methods that have both. The methods disagree on it if two put it in opposite orders, each by more than any stated margin, and it's otherwise too close to tell if one is within that margin. Signs are counted likewise. A percentage is null where the mean size is within the margin. Agreement between methods doesn't show that they're right.", "quantities": [{"quantity": "the mean surface energy of its two faces, in J/m²", "methods_and_checks": ["Single points, in VASP unless another code is named, on r²SCAN+rVV10 structures that the learned potential PET-MAD searched, at 0 K with static nuclei. One-shot HSE06 is HSE06's energy and levels on r²SCAN+rVV10's orbitals, without self-consistency. r²SCAN+rVV10's bare surface energies, as means over Wulff shapes, against 17 measured on oxides, nearly all by calorimetry on powders: 28% off on average (our mark is 25%), and 7 are too large in size; the changes between them are 79% off (mark 50%), and 37 of 49 go the right way. This missed our marks. The measurements disagree too: monoclinic ZrO2 has 3.45 J/m² by its heat of solution (Radha et al., 2009), and 1.93 by that of adsorbing water (Drazin and Castro, 2015). r²SCAN+rVV10's shifts of the outer atoms, against 18 from diffraction on TiO2, Al2O3, MgO and ZnO: 64% off on average (our mark is 40%), and 12 are too large in size; 16 of 18 have the right sign. This missed our marks. A search with twice the effort, from another seed, found a lower form, by over 0.02 J/m², in 0 of 40 bare films that keep their phase. The largest gain was 0.00 J/m², or 0% of their mean surface energy. The records give the forms so found, but a film with no such start may have missed as much."], "members": [{"member": "2 layers", "r²SCAN+rVV10": 0.72, "r²SCAN": 0.503, "PBEsol": 0.432, "LDA": 0.657, "one-shot HSE06": 0.369, "HSE06": 0.38}, {"member": "3 layers", "r²SCAN+rVV10": 1.17, "r²SCAN": 0.95, "PBEsol": 0.847, "LDA": 1.05, "one-shot HSE06": 0.828, "HSE06": 0.836}, {"member": "4 layers", "r²SCAN+rVV10": 0.834, "r²SCAN": 0.597, "PBEsol": 0.523, "LDA": 0.771, "one-shot HSE06": 0.463, "HSE06": 0.478}, {"member": "6 layers", "r²SCAN+rVV10": 0.87, "r²SCAN": 0.629, "PBEsol": 0.553, "LDA": 0.807, "one-shot HSE06": 0.494, "HSE06": 0.511}, {"member": "8 layers", "r²SCAN+rVV10": 0.886, "r²SCAN": 0.641, "PBEsol": 0.565, "LDA": 0.828, "one-shot HSE06": 0.508}], "agreement": {"margin": 0.02, "all methods": {"on_each_member's_sign": {"agree": 5, "disagree": 0}, "on_each_pair's_order": {"agree": 9, "disagree": 0, "too_close_to_tell": 1}}, "r²SCAN against r²SCAN+rVV10": {"on_each_member's_sign": {"agree": 5, "disagree": 0}, "on_each_pair's_order": {"agree": 9, "disagree": 0, "too_close_to_tell": 1}, "mean_difference": -0.232, "mean_absolute_difference_as_percent_of_the_mean_size": 25.9, "mean_absolute_difference_in_changes_between_members_as_percent_of_their_mean_size": 8.1}, "PBEsol against r²SCAN+rVV10": {"on_each_member's_sign": {"agree": 5, "disagree": 0}, "on_each_pair's_order": {"agree": 9, "disagree": 0, "too_close_to_tell": 1}, "mean_difference": -0.312, "mean_absolute_difference_as_percent_of_the_mean_size": 34.8, "mean_absolute_difference_in_changes_between_members_as_percent_of_their_mean_size": 8.4}, "LDA against r²SCAN+rVV10": {"on_each_member's_sign": {"agree": 5, "disagree": 0}, "on_each_pair's_order": {"agree": 9, "disagree": 0, "too_close_to_tell": 1}, "mean_difference": -0.0734, "mean_absolute_difference_as_percent_of_the_mean_size": 8.2, "mean_absolute_difference_in_changes_between_members_as_percent_of_their_mean_size": 13.0}, "one-shot HSE06 against r²SCAN+rVV10": {"on_each_member's_sign": {"agree": 5, "disagree": 0}, "on_each_pair's_order": {"agree": 9, "disagree": 0, "too_close_to_tell": 1}, "mean_difference": -0.364, "mean_absolute_difference_as_percent_of_the_mean_size": 40.6, "mean_absolute_difference_in_changes_between_members_as_percent_of_their_mean_size": 10.2}, "HSE06 against r²SCAN+rVV10": {"on_each_member's_sign": {"agree": 4, "disagree": 0}, "on_each_pair's_order": {"agree": 6, "disagree": 0}, "mean_difference": -0.347, "mean_absolute_difference_as_percent_of_the_mean_size": 38.6, "mean_absolute_difference_in_changes_between_members_as_percent_of_their_mean_size": 6.6}}}, {"quantity": "the film's energy over the compound's usual crystal, in meV per cation", "methods_and_checks": ["Single points, in VASP unless another code is named, on r²SCAN+rVV10 structures that the learned potential PET-MAD searched, at 0 K with static nuclei. One-shot HSE06 is HSE06's energy and levels on r²SCAN+rVV10's orbitals, without self-consistency. r²SCAN+rVV10's bare surface energies, as means over Wulff shapes, against 17 measured on oxides, nearly all by calorimetry on powders: 28% off on average (our mark is 25%), and 7 are too large in size; the changes between them are 79% off (mark 50%), and 37 of 49 go the right way. This missed our marks. The measurements disagree too: monoclinic ZrO2 has 3.45 J/m² by its heat of solution (Radha et al., 2009), and 1.93 by that of adsorbing water (Drazin and Castro, 2015). r²SCAN+rVV10's shifts of the outer atoms, against 18 from diffraction on TiO2, Al2O3, MgO and ZnO: 64% off on average (our mark is 40%), and 12 are too large in size; 16 of 18 have the right sign. This missed our marks. A search with twice the effort, from another seed, found a lower form, by over 0.02 J/m², in 0 of 40 bare films that keep their phase. The largest gain was 0.00 J/m², or 0% of their mean surface energy. The records give the forms so found, but a film with no such start may have missed as much."], "members": [{"member": "2 layers", "r²SCAN+rVV10": 429.6, "r²SCAN": 300.0, "PBEsol": 257.9, "LDA": 392.2, "one-shot HSE06": 220.1, "HSE06": 226.6}, {"member": "3 layers", "r²SCAN+rVV10": 465.8, "r²SCAN": 378.2, "PBEsol": 337.0, "LDA": 417.8, "one-shot HSE06": 329.4, "HSE06": 332.8}, {"member": "4 layers", "r²SCAN+rVV10": 248.9, "r²SCAN": 178.2, "PBEsol": 156.2, "LDA": 230.0, "one-shot HSE06": 138.1, "HSE06": 142.5}, {"member": "6 layers", "r²SCAN+rVV10": 173.2, "r²SCAN": 125.1, "PBEsol": 110.0, "LDA": 160.5, "one-shot HSE06": 98.2, "HSE06": 101.6}, {"member": "8 layers", "r²SCAN+rVV10": 132.3, "r²SCAN": 95.6, "PBEsol": 84.3, "LDA": 123.6, "one-shot HSE06": 75.7}], "agreement": {"margin": 3.0, "all methods": {"on_each_member's_sign": {"agree": 5, "disagree": 0}, "on_each_pair's_order": {"agree": 10, "disagree": 0}}, "r²SCAN against r²SCAN+rVV10": {"on_each_member's_sign": {"agree": 5, "disagree": 0}, "on_each_pair's_order": {"agree": 10, "disagree": 0}, "mean_difference": -74.5, "mean_absolute_difference_as_percent_of_the_mean_size": 25.7, "mean_absolute_difference_in_changes_between_members_as_percent_of_their_mean_size": 24.4}, "PBEsol against r²SCAN+rVV10": {"on_each_member's_sign": {"agree": 5, "disagree": 0}, "on_each_pair's_order": {"agree": 10, "disagree": 0}, "mean_difference": -101.0, "mean_absolute_difference_as_percent_of_the_mean_size": 34.8, "mean_absolute_difference_in_changes_between_members_as_percent_of_their_mean_size": 33.9}, "LDA against r²SCAN+rVV10": {"on_each_member's_sign": {"agree": 5, "disagree": 0}, "on_each_pair's_order": {"agree": 10, "disagree": 0}, "mean_difference": -25.1, "mean_absolute_difference_as_percent_of_the_mean_size": 8.7, "mean_absolute_difference_in_changes_between_members_as_percent_of_their_mean_size": 11.2}, "one-shot HSE06 against r²SCAN+rVV10": {"on_each_member's_sign": {"agree": 5, "disagree": 0}, "on_each_pair's_order": {"agree": 10, "disagree": 0}, "mean_difference": -118.0, "mean_absolute_difference_as_percent_of_the_mean_size": 40.6, "mean_absolute_difference_in_changes_between_members_as_percent_of_their_mean_size": 39.8}, "HSE06 against r²SCAN+rVV10": {"on_each_member's_sign": {"agree": 4, "disagree": 0}, "on_each_pair's_order": {"agree": 6, "disagree": 0}, "mean_difference": -128.0, "mean_absolute_difference_as_percent_of_the_mean_size": 39.0, "mean_absolute_difference_in_changes_between_members_as_percent_of_their_mean_size": 39.8}}}, {"quantity": "the film's gap, in eV", "methods_and_checks": ["Single points, in VASP unless another code is named, on r²SCAN+rVV10 structures that the learned potential PET-MAD searched, at 0 K with static nuclei. One-shot HSE06 is HSE06's energy and levels on r²SCAN+rVV10's orbitals, without self-consistency. The crystals' ionisation energies in HSE06, one-shot or self-consistent, against 9 from photoemission on oxides and GaN: 7% off on average (our mark is 10%), and 3 are too large in size; the changes between them are 71% off (mark 50%), and 24 of 27 go the right way. This missed our marks. A search with twice the effort, from another seed, found a lower form, by over 0.02 J/m², in 0 of 40 bare films that keep their phase. The largest gain was 0.00 J/m², or 0% of their mean surface energy. The records give the forms so found, but a film with no such start may have missed as much. One-shot gaps are wider than self-consistent ones by 10% in TiO2, 32% in CeO2, and within 5% of them in our other compounds that had both."], "members": [{"member": "2 layers", "r²SCAN+rVV10": 2.81, "one-shot HSE06": 4.42, "HSE06": 4.03}, {"member": "3 layers", "r²SCAN+rVV10": 1.83, "one-shot HSE06": 3.44, "HSE06": 3.0}, {"member": "4 layers", "r²SCAN+rVV10": 2.47, "one-shot HSE06": 4.07, "HSE06": 3.65}, {"member": "6 layers", "r²SCAN+rVV10": 2.37, "one-shot HSE06": 3.97, "HSE06": 3.55}, {"member": "8 layers", "r²SCAN+rVV10": 2.3, "one-shot HSE06": 3.91}], "agreement": {"margin": 0.05, "all methods": {"on_each_member's_sign": {"agree": 5, "disagree": 0}, "on_each_pair's_order": {"agree": 10, "disagree": 0}}, "one-shot HSE06 against r²SCAN+rVV10": {"on_each_member's_sign": {"agree": 5, "disagree": 0}, "on_each_pair's_order": {"agree": 10, "disagree": 0}, "mean_difference": 1.61, "mean_absolute_difference_as_percent_of_the_mean_size": 68.2, "mean_absolute_difference_in_changes_between_members_as_percent_of_their_mean_size": 1.4}, "HSE06 against r²SCAN+rVV10": {"on_each_member's_sign": {"agree": 4, "disagree": 0}, "on_each_pair's_order": {"agree": 6, "disagree": 0}, "mean_difference": 1.19, "mean_absolute_difference_as_percent_of_the_mean_size": 50.1, "mean_absolute_difference_in_changes_between_members_as_percent_of_their_mean_size": 4.9}}}, {"quantity": "the crystal's ionisation energy through the film's faces, as their mean, in eV", "methods_and_checks": ["Single points, in VASP unless another code is named, on r²SCAN+rVV10 structures that the learned potential PET-MAD searched, at 0 K with static nuclei. One-shot HSE06 is HSE06's energy and levels on r²SCAN+rVV10's orbitals, without self-consistency. The crystals' ionisation energies in HSE06, one-shot or self-consistent, against 9 from photoemission on oxides and GaN: 7% off on average (our mark is 10%), and 3 are too large in size; the changes between them are 71% off (mark 50%), and 24 of 27 go the right way. This missed our marks. A search with twice the effort, from another seed, found a lower form, by over 0.02 J/m², in 0 of 40 bare films that keep their phase. The largest gain was 0.00 J/m², or 0% of their mean surface energy. The records give the forms so found, but a film with no such start may have missed as much. One-shot gaps are wider than self-consistent ones by 10% in TiO2, 32% in CeO2, and within 5% of them in our other compounds that had both."], "members": [{"member": "2 layers", "r²SCAN+rVV10": 7.13, "one-shot HSE06": 7.81, "HSE06": 7.82}, {"member": "3 layers", "r²SCAN+rVV10": 7.66, "one-shot HSE06": 8.34, "HSE06": 8.41}, {"member": "4 layers", "r²SCAN+rVV10": 7.47, "one-shot HSE06": 8.15, "HSE06": 8.21}, {"member": "6 layers", "r²SCAN+rVV10": 7.46, "one-shot HSE06": 8.15, "HSE06": 8.21}, {"member": "8 layers", "r²SCAN+rVV10": 7.48, "one-shot HSE06": 8.16}], "agreement": {"margin": 0.05, "all methods": {"on_each_member's_sign": {"agree": 5, "disagree": 0}, "on_each_pair's_order": {"agree": 7, "disagree": 0, "too_close_to_tell": 3}}, "one-shot HSE06 against r²SCAN+rVV10": {"on_each_member's_sign": {"agree": 5, "disagree": 0}, "on_each_pair's_order": {"agree": 7, "disagree": 0, "too_close_to_tell": 3}, "mean_difference": 0.682, "mean_absolute_difference_as_percent_of_the_mean_size": 9.2, "mean_absolute_difference_in_changes_between_members_as_percent_of_their_mean_size": 1.9}, "HSE06 against r²SCAN+rVV10": {"on_each_member's_sign": {"agree": 4, "disagree": 0}, "on_each_pair's_order": {"agree": 5, "disagree": 0, "too_close_to_tell": 1}, "mean_difference": 0.733, "mean_absolute_difference_as_percent_of_the_mean_size": 9.9, "mean_absolute_difference_in_changes_between_members_as_percent_of_their_mean_size": 11.9}}}, {"quantity": "the mean surface stress, in N/m", "methods_and_checks": ["Single points, in VASP unless another code is named, on r²SCAN+rVV10 structures that the learned potential PET-MAD searched, at 0 K with static nuclei. One-shot HSE06 is HSE06's energy and levels on r²SCAN+rVV10's orbitals, without self-consistency. It hasn't been checked against measurements. A search with twice the effort, from another seed, found a lower form, by over 0.02 J/m², in 0 of 40 bare films that keep their phase. The largest gain was 0.00 J/m², or 0% of their mean surface energy. The records give the forms so found, but a film with no such start may have missed as much."], "members": [{"member": "2 layers", "r²SCAN+rVV10": 1.69}, {"member": "3 layers", "r²SCAN+rVV10": 0.2}, {"member": "4 layers", "r²SCAN+rVV10": 1.91}, {"member": "6 layers", "r²SCAN+rVV10": 1.99}, {"member": "8 layers", "r²SCAN+rVV10": 2.1}]}]}